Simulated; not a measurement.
{"formula": "Pr3UO6Cl3", "space_group": "P6_3/m", "property": "band gap", "method": {"name": "HSE06, without phonons or spin–orbit coupling, but for the values that name the coupling", "program": "our DFT code", "known_error": "In our three tests on gaps that end in an empty f level, HSE06 without spin–orbit coupling lay 0 to 1.1 eV above the measured optical gap."}, "notes": ["Real 4f levels can lie within the gap, and absorb light below it.", "The remaining notes are on the crystal's structure and ground state.", "Pr is calculated as trivalent, with its 4f electrons held in the core, so their moment and levels are left out. Its PAW file is pslibrary's, regenerated with an added f projector that was set by agreement with VASP.", "Pr's filled 4f level can really lie above the anions' bands, and narrow the gap greatly. Pr₂O₃'s measured optical gap is 3.9 eV (quoted by Boust et al., arXiv:2110.00400), while in our test HSE06 gave 5.3 with Pr's 4f shell frozen.", "The ground state's values with spin–orbit coupling are our DFT code's without it, plus the changes that VASP finds in r²SCAN, since our DFT code can't add it with our PAW files that hold 4f electrons in the core."], "caution": "The crystal's structure or ground state is in some doubt; see the notes after the results.", "structure": {"cell": {"a": 9.475, "c": 5.587}, "sites": [["Pr", "6h", 0.4042, 0.0908, 0.25], ["U", "2c", "1/3", "2/3", 0.25], ["O", "12i", 0.1521, 0.517, 0.0074], ["Cl", "6h", 0.0581, 0.8099, 0.25]], "relaxed_in": "r²SCAN", "starting_structure": "a calculated one from the Materials Project"}, "values": {"band_gap_eV": 3.02, "gap_type": "direct", "valence_top_at": "Γ", "conduction_bottom_at": "Γ", "least_direct_gap_eV": 3.02, "band_gap_with_spin_orbit_eV": 2.75, "least_direct_gap_with_spin_orbit_eV": 2.75}, "ground_state": {"method": "r²SCAN", "program": "our DFT code", "energy_above_hull_meV_per_atom": 0, "band_gap_eV": 1.72, "band_gap_with_spin_orbit_eV": 1.45, "magnetic_order_without_4f_moments": "none"}, "notes_on_the_results": {"notes": ["The gap with spin–orbit coupling is HSE06's, less the 0.27 eV that the coupling takes from the gap in VASP's r²SCAN on this structure. That is only an estimate, and may be too wide, since VASP's band edges weren't searched for. The least direct gap with it is estimated in the same way. The coupling can't be added in our DFT code, since our PAW files with 4f electrons in the core are only scalar-relativistic.", "The remaining notes are on the crystal's structure and ground state.", "The ground state's band edges weren't searched for again with spin–orbit coupling, so its gap with that may be too wide."]}, "run_times": {"this_property": ["Our DFT code, HSE06 single point with band energies (26 atoms, 36 k-points, bands at 2 k-points): 4.6 min on 16 vCPUs (AMD EPYC)."]}}